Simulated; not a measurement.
{"material": "La(111) on Ta-ended Ta₂N(10−11) (ε-Fe₂N structure)", "family": "metal films on ceramics with which they would react", "design": {"metal": "La(111)", "substrate": "Ta2N(10-11):Ta"}, "interface": "La(111) on Ta-ended Ta₂N(10−11) (ε-Fe₂N structure)", "metal_structure": "fcc", "model": "A clean film on a clean face, at 0 K. It is strained to a common cell with at least six of its atoms to a layer, and never to a smaller one or a multiple of that, even where the two lattices match, so it usually meets the face at many different sites. The work of adhesion is the work to part them, or twice the metal's surface energy if that is less. The contact angle follows from it by the Young–Dupré equation.", "method": "r²SCAN+rVV10 with PAW at 450 eV, in the DFT code. The learned potential PET-MAD searched for the face's reconstruction and the film's placing, and DFT relaxed the lowest that it found, with the ceramic's lower half held and the film's outer layers rigid. There is no dipole correction. Each material's crystal and surface energy, and an insulator's band edges, were calculated once beforehand, and aren't among this design's timed runs.", "check_against_measurements": {"summary": "This method failed its check. On 45 pairs that would react, changes in the work of adhesion were 1.3 J/m² from those of liquid drops, mostly read at second hand, where 0.45 was allowed and predicting none gives 0.94. Under half of the large changes had the right sign. The drops' works were divided by 0.78, for temperature. A real drop lies on the products of its reaction, while this film lies on the unreacted crystal. The angle was not scored, and the height and any barrier are unchecked.", "properties": {}}, "warnings": ["This face's ending names its highest atoms, or an ionic crystal's highest cation, which needn't make up its whole outer plane."], "caution": "Some of these results are doubtful; see the notes after them.", "work_of_adhesion_J_per_m2": 1.7, "work_to_part_J_per_m2": 3.5, "work_to_part_before_sides_relax_J_per_m2": 3.93, "work_to_part_by_PET_MAD_J_per_m2": 3.02, "given_back_as_sides_relax_J_per_m2": {"film": 0.33, "ceramic": 0.09}, "contact_angle_degrees": 0, "metal_surface_energy_J_per_m2": 0.85, "ceramic_surface_energy_mean_of_both_faces_J_per_m2": 3.28, "first_layer_above_highest_ceramic_atom_angstrom": 2.03, "first_layer_to_nearest_ceramic_atom": {"La–Ta": {"least_angstrom": 2.93, "mean_angstrom": 3.19, "film_atoms": 9, "film_atoms_near_the_least": 6, "near_means_within_angstrom": 0.35}, "La–N": {"least_angstrom": 2.77, "mean_angstrom": 3.76, "film_atoms": 9, "film_atoms_near_the_least": 3, "near_means_within_angstrom": 0.35}}, "in_the_top_angstrom_of_a_cell_of_the_bare_face": "3 Ta", "area_angstrom2": 106.4, "film_principal_strains": [0.0661, -0.0642], "angle_as_laid_between_film_shortest_in_plane_bond_and_face_shortest_repeat_degrees": 23.0, "k_mesh": [3, 3, 1], "crystals": ["Ta₂N is indexed in P-31m, with a = 5.279 Å, c = 4.921 Å, as DFT relaxed it. It started from the Materials Project's entry mp-1079438, which PET-MAD relaxed first."], "structure_relaxed_by_PET_MAD": {"cell_angstrom": [[3.355, 9.826, 0.0], [-9.147, 4.913, 0.0], [0.0, 0.0, 31.199]], "elements": ["Ta", "Ta", "Ta", "Ta", "Ta", "Ta", "Ta", "Ta", "Ta", "N", "N", "N", "Ta", "Ta", "Ta", "N", "N", "N", "Ta", "Ta", "Ta", "N", "N", "N", "Ta", "Ta", "Ta", "Ta", "Ta", "Ta", "Ta", "Ta", "Ta", "Ta", "Ta", "Ta", "N", "N", "N", "Ta", "Ta", "Ta", "N", "N", "N", "Ta", "Ta", "Ta", "N", "N", "N", "Ta", "Ta", "Ta", "Ta", "Ta", "Ta", "Ta", "Ta", "Ta", "Ta", "Ta", "Ta", "N", "N", "N", "Ta", "Ta", "Ta", "N", "N", "N", "Ta", "Ta", "Ta", "N", "N", "N", "Ta", "Ta", "Ta", "La", "La", "La", "La", "La", "La", "La", "La", "La", "La", "La", "La", "La", "La", "La", "La", "La", "La", "La", "La", "La", "La", "La", "La", "La", "La", "La", "La", "La", "La", "La", "La", "La", "La", "La", "La"], "positions_angstrom": [[-4.067, 8.073, 14.648], [-2.176, 3.171, 14.612], [-6.006, 13.027, 14.64], [-6.677, 7.676, 14.152], [-4.764, 2.76, 14.111], [0.546, 7.67, 14.129], [0.082, 1.052, 13.671], [-3.779, 10.88, 13.698], [-1.849, 5.965, 13.683], [-6.957, 5.741, 13.415], [-1.671, 10.644, 13.41], [0.258, 5.73, 13.429], [-4.835, 5.639, 13.1], [0.453, 10.543, 13.103], [-6.764, 10.552, 13.124], [-3.381, 7.2, 12.83], [-1.452, 2.282, 12.824], [-5.309, 12.113, 12.842], [0.021, 3.83, 12.57], [-3.845, 13.66, 12.558], [-1.913, 8.743, 12.554], [-6.987, 8.611, 12.251], [-5.061, 3.697, 12.226], [0.23, 8.603, 12.236], [-4.841, 8.485, 11.928], [-2.911, 3.566, 11.918], [2.379, 8.478, 11.923], [-7.18, 6.64, 11.397], [-1.901, 11.543, 11.393], [0.033, 6.628, 11.398], [-2.899, 6.427, 10.89], [-0.969, 1.514, 10.888], [-4.828, 11.34, 10.896], [-7.18, 9.472, 10.265], [-5.251, 4.557, 10.257], [0.036, 9.468, 10.259], [-5.033, 9.366, 9.996], [-3.102, 4.453, 9.996], [2.184, 9.366, 9.996], [-0.965, 4.348, 9.728], [-4.826, 14.174, 9.728], [-2.895, 9.261, 9.728], [-6.71, 5.871, 9.438], [-1.424, 10.784, 9.438], [0.506, 5.871, 9.438], [-5.249, 7.405, 9.107], [-3.318, 2.492, 9.107], [1.968, 7.405, 9.107], [-3.124, 7.325, 8.883], [-1.193, 2.412, 8.883], [-5.054, 12.238, 8.883], [-8.202, 7.188, 8.646], [-2.916, 12.102, 8.646], [-0.985, 7.188, 8.646], [-3.265, 5.369, 8.083], [2.021, 10.282, 8.083], [-5.196, 10.282, 8.083], [-6.384, 5.086, 7.452], [-1.098, 9.999, 7.452], [0.833, 5.086, 7.452], [-3.331, 8.173, 6.89], [-1.4, 3.26, 6.89], [-5.262, 13.086, 6.89], [0.734, 3.155, 6.614], [-3.127, 12.981, 6.614], [-1.196, 8.068, 6.614], [-6.277, 8.058, 6.505], [-4.347, 3.144, 6.505], [0.939, 8.058, 6.505], [-4.723, 9.529, 6.042], [-2.792, 4.616, 6.042], [2.494, 9.529, 6.042], [-8.519, 6.143, 5.957], [-3.233, 11.056, 5.957], [-1.303, 6.143, 5.957], [-6.467, 6.242, 5.5], [-1.181, 11.155, 5.5], [0.75, 6.242, 5.5], [-4.422, 5.922, 5.64], [0.864, 10.836, 5.64], [-6.352, 10.836, 5.64], [-1.441, 12.258, 17.335], [1.735, 19.225, 15.839], [3.511, 14.247, 15.925], [-3.62, 14.352, 15.857], [-1.946, 20.33, 16.552], [-0.012, 15.454, 16.55], [-7.264, 15.516, 16.592], [-4.968, 22.081, 17.391], [-3.165, 17.25, 17.433], [0.622, 13.184, 19.435], [0.285, 9.719, 19.694], [2.855, 15.608, 19.732], [-1.906, 15.224, 19.874], [-2.938, 11.485, 19.839], [0.246, 18.014, 19.059], [-5.356, 16.78, 19.877], [-5.348, 13.488, 19.103], [-2.917, 19.721, 19.933], [0.998, 15.331, 22.679], [0.896, 11.51, 22.679], [0.794, 7.689, 22.679], [-2.051, 16.969, 22.679], [-2.153, 13.148, 22.679], [-2.255, 9.326, 22.679], [-5.1, 18.607, 22.679], [-5.202, 14.786, 22.679], [-5.304, 10.964, 22.679], [-1.17, 11.328, 25.699], [2.083, 17.333, 25.699], [1.981, 13.512, 25.699], [-4.22, 12.966, 25.699], [-0.966, 18.971, 25.699], [-1.068, 15.149, 25.699], [-7.269, 14.603, 25.699], [-4.016, 20.608, 25.699], [-4.118, 16.787, 25.699]]}, "structure_relaxed_by_DFT": {"cell_angstrom": [[3.355, 9.826, 0.0], [-9.147, 4.913, 0.0], [0.0, 0.0, 31.199]], "elements": ["Ta", "Ta", "Ta", "Ta", "Ta", "Ta", "Ta", "Ta", "Ta", "N", "N", "N", "Ta", "Ta", "Ta", "N", "N", "N", "Ta", "Ta", "Ta", "N", "N", "N", "Ta", "Ta", "Ta", "Ta", "Ta", "Ta", "Ta", "Ta", "Ta", "Ta", "Ta", "Ta", "N", "N", "N", "Ta", "Ta", "Ta", "N", "N", "N", "Ta", "Ta", "Ta", "N", "N", "N", "Ta", "Ta", "Ta", "Ta", "Ta", "Ta", "Ta", "Ta", "Ta", "Ta", "Ta", "Ta", "N", "N", "N", "Ta", "Ta", "Ta", "N", "N", "N", "Ta", "Ta", "Ta", "N", "N", "N", "Ta", "Ta", "Ta", "La", "La", "La", "La", "La", "La", "La", "La", "La", "La", "La", "La", "La", "La", "La", "La", "La", "La", "La", "La", "La", "La", "La", "La", "La", "La", "La", "La", "La", "La", "La", "La", "La", "La", "La", "La"], "positions_angstrom": [[-4.051, 8.127, 14.577], [-2.132, 3.228, 14.545], [-6.006, 13.05, 14.594], [-6.657, 7.687, 14.126], [-4.73, 2.751, 14.125], [0.56, 7.679, 14.121], [0.09, 1.051, 13.62], [-3.761, 10.884, 13.657], [-1.827, 5.963, 13.635], [-6.954, 5.74, 13.415], [-1.663, 10.641, 13.409], [0.272, 5.736, 13.418], [-4.828, 5.636, 13.131], [0.461, 10.552, 13.099], [-6.752, 10.555, 13.113], [-3.369, 7.193, 12.801], [-1.436, 2.284, 12.784], [-5.298, 12.111, 12.812], [0.036, 3.842, 12.505], [-3.832, 13.664, 12.512], [-1.901, 8.753, 12.506], [-6.984, 8.618, 12.223], [-5.059, 3.706, 12.23], [0.229, 8.615, 12.22], [-4.835, 8.498, 11.907], [-2.908, 3.587, 11.907], [2.383, 8.5, 11.911], [-7.161, 6.643, 11.382], [-1.883, 11.556, 11.384], [0.055, 6.642, 11.381], [-2.894, 6.432, 10.875], [-0.964, 1.519, 10.866], [-4.82, 11.346, 10.876], [-7.178, 9.465, 10.238], [-5.25, 4.552, 10.24], [0.037, 9.464, 10.237], [-5.033, 9.366, 9.996], [-3.102, 4.453, 9.996], [2.184, 9.366, 9.996], [-0.965, 4.348, 9.728], [-4.826, 14.174, 9.728], [-2.895, 9.261, 9.728], [-6.71, 5.871, 9.438], [-1.424, 10.784, 9.438], [0.506, 5.871, 9.438], [-5.249, 7.405, 9.107], [-3.318, 2.492, 9.107], [1.968, 7.405, 9.107], [-3.124, 7.325, 8.883], [-1.193, 2.412, 8.883], [-5.054, 12.238, 8.883], [-8.202, 7.188, 8.646], [-2.916, 12.102, 8.646], [-0.985, 7.188, 8.646], [-3.265, 5.369, 8.083], [2.021, 10.282, 8.083], [-5.196, 10.282, 8.083], [-6.384, 5.086, 7.452], [-1.098, 9.999, 7.452], [0.833, 5.086, 7.452], [-3.331, 8.173, 6.89], [-1.4, 3.26, 6.89], [-5.262, 13.086, 6.89], [0.734, 3.155, 6.614], [-3.127, 12.981, 6.614], [-1.196, 8.068, 6.614], [-6.277, 8.058, 6.505], [-4.347, 3.144, 6.505], [0.939, 8.058, 6.505], [-4.723, 9.529, 6.042], [-2.792, 4.616, 6.042], [2.494, 9.529, 6.042], [-8.519, 6.143, 5.957], [-3.233, 11.056, 5.957], [-1.303, 6.143, 5.957], [-6.467, 6.242, 5.5], [-1.181, 11.155, 5.5], [0.75, 6.242, 5.5], [-4.422, 5.922, 5.64], [0.864, 10.836, 5.64], [-6.352, 10.836, 5.64], [-1.246, 12.525, 17.451], [1.742, 19.19, 15.87], [3.695, 14.267, 15.884], [-3.656, 14.258, 15.857], [-1.78, 20.38, 16.588], [0.232, 15.422, 16.523], [-7.19, 15.653, 16.553], [-4.696, 22.286, 17.464], [-2.493, 17.107, 17.388], [0.767, 13.648, 19.901], [0.423, 9.925, 19.926], [3.532, 15.738, 19.883], [-2.479, 15.326, 19.937], [-2.659, 11.46, 20.037], [0.68, 17.779, 19.56], [-5.464, 16.949, 19.911], [-5.402, 13.31, 19.508], [-2.523, 19.39, 20.037], [1.495, 15.41, 22.84], [1.393, 11.588, 22.84], [1.291, 7.767, 22.84], [-1.554, 17.047, 22.84], [-1.656, 13.226, 22.84], [-1.758, 9.404, 22.84], [-4.603, 18.685, 22.84], [-4.705, 14.864, 22.84], [-4.807, 11.042, 22.84], [-0.674, 11.406, 25.86], [2.58, 17.411, 25.86], [2.478, 13.59, 25.86], [-3.723, 13.044, 25.86], [-0.47, 19.049, 25.86], [-0.572, 15.227, 25.86], [-6.772, 14.682, 25.86], [-3.519, 20.686, 25.86], [-3.621, 16.865, 25.86]]}, "work_of_adhesion_is_capped": "The calculated work to part is larger than the metal's own work of cohesion, so the work of adhesion is the latter. The work to part is the interface's, and a margin of under about 0.1 J/m² doesn't settle which would break first.", "notes_on_the_results": {"warnings": ["The first layer's atoms have moved sideways against one another by 1.1 Å in rms, so that layer has turned or rearranged under the rest of the film, and the results are for that structure. In PET-MAD this placing takes 3.02 J/m² to part, against a median of 2.96 for all 16.", "By PET-MAD's energies of known phases, these two would react, by 0.04 eV an atom. This is their contact before any new phase has grown."]}, "run_times": ["search of a film's placings with PET-MAD (117 atoms): 110 s on 16 vCPUs (AMD EPYC).", "r²SCAN+rVV10 relaxation of a slab, 5 runs (36 to 117 atoms): 163 to 2,047 s each on 16 vCPUs (Intel Xeon)."]}